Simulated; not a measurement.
{"formula": "NaPdTeO6", "space_group": "P-31c", "property": "Bader charges", "method": {"name": "r²SCAN, with Bader's analysis of the density", "program": "our DFT code", "known_error": "In our tests on over 100 crystals, our DFT code's and VASP's mean charges of an element differed by 0.01 e in the median, and by about 0.3 e at most, in perchlorates, where our DFT code's match a calculation with all the electrons."}, "notes": ["A Bader charge is not an oxidation state: in a salt it's usually smaller, and in an alloy it also counts how the atoms share the space.", "Our own script averages the atoms' charges, and gives any maximum of the density on a bond between two like atoms of a non-metal or metalloid to those atoms.", "Electrons between the atoms, as in an electride, count as an atom's unless the density has a maximum there.", "The values leave out spin–orbit coupling.", "The remaining notes are on the crystal's structure and ground state.", "Without a U, r²SCAN can turn an insulating oxide or halide with moments into a metal.", "r²SCAN can give a metal moments that are too large, or that the real one lacks, and can choose the wrong order."], "caution": "The crystal's structure or ground state is in some doubt; see the notes after the results.", "values": {"mean_charges_e": {"Na": 0.9, "Pd": 1.62, "Te": 3.36, "O": -0.98}, "mean_basin_volumes_Å3": {"Na": 8.4, "Pd": 10.7, "Te": 8.8, "O": 14.8}}, "structure": {"cell": {"a": 5.156, "c": 10.122}, "sites": [["Na", "2b", 0, 0, 0], ["Pd", "2c", "1/3", "2/3", 0.25], ["Te", "2d", "2/3", "1/3", 0.25], ["O", "12i", 0.0057, 0.3704, 0.6441]], "relaxed_in": "r²SCAN", "starting_structure": "a calculated one from the Alexandria database"}, "ground_state": {"method": "r²SCAN", "program": "our DFT code", "energy_above_hull_meV_per_atom": 88, "magnetic_order": "ferromagnetic"}, "notes_on_the_results": {"notes": ["The remaining notes are on the crystal's structure and ground state.", "The Pd ions lie on a symmetry axis and, by a rough count from the net moment, may have their d level partly filled. Uniform strains that split it led to no clearly lower state, but no run started from a Jahn–Teller distortion that alternates from ion to ion. So r²SCAN could have missed a gap that needs such a distortion, or an order of the orbitals or charges."]}, "run_times": {"this_property": ["Our DFT code, r²SCAN single point with Bader charges (18 atoms, 600 k-points, spin-polarised): 47 s on 16 vCPUs (Intel Xeon)."]}}